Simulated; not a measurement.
{"formula": "Ca2Ag2Al", "space_group": "Immm", "property": "orbital make-up of the electronic states", "method": {"name": "r²SCAN, with Löwdin's projections of the states", "program": "our DFT code", "known_error": "In our tests on 61 crystals, our DFT code and VASP agreed within 0.05 eV on a centre and 1 point on a share nine times in ten, but another choice of orbitals often changes a share by 10 to 60% of itself, and typically moves a centre by 0.1 eV, or by 0.3 for an early metal's d and 0.7 for a metal's p."}, "notes": ["Our DFT code projects the states on free atoms' orbitals, made orthogonal by Löwdin's method, and our own script averages over energy, so counts and shares are approximate.", "A shell's centre is the mean energy of the middle 80% of its filled states, over all its element's atoms, and its marks are the means around their 10% and 90% points. Its count includes its share of the bonds, so a formally empty shell has one too.", "Energies are from the Fermi level, and states are counted down to −12 eV, or −17 for Al 3p. A shell may have gaps between its marks, so its centre is a mean and needn't be a level. Weight in a distant band can pull a mark far out, and the centre too.", "Densities of states are of both spins, and are converged to about 5%, except beside narrow peaks and in dips. Those at the Fermi level are averaged over about 0.1 eV, so beside a steep edge they take in its tail.", "The rest of the states lies in shells that aren't named, such as most elements' outer s, or in no orbital, as between the atoms. Most metals' empty p shells aren't projected on, so their neighbours' counts and shares take in part of that weight.", "The empty d shell of Ca is projected on for the shares, and not for the counts.", "The d shell of Ca is wide enough to take in part of the neighbours' states, so its weight at the Fermi level can be too high."], "values": {"filled_shells": {"Ag 4d": {"electrons_per_atom": 9.8, "centre_eV": -5.26, "lower_mark_eV": -5.9, "upper_mark_eV": -4.6}, "Al 3p": {"electrons_per_atom": 3.3, "centre_eV": -1.77, "lower_mark_eV": -5.2, "upper_mark_eV": -0.3}}, "states_at_the_fermi_level_per_eV_per_atom": 0.39, "mean_states_per_eV_per_atom_in_ranges_from_the_fermi_level": {"−1.5 to 0 eV": 0.47, "−0.3 to 0 eV": 0.51, "0 to 0.3 eV": 0.36, "0 to 1.5 eV": 0.56}, "shares_at_the_fermi_level_percent": {"Al 3p": 38, "Ca 3d": 34, "Ag 4d": 4, "the rest": 24}, "states_at_the_fermi_level_per_eV_per_atom_of_its_element": {"Ca 3d": 0.34, "Ag 4d": 0.043, "Al 3p": 0.74}}, "structure": {"cell": {"a": 4.466, "b": 5.848, "c": 9.167}, "sites": [["Ca", "4i", 0, 0, 0.3023], ["Ag", "4g", 0, 0.2574, 0], ["Al", "2b", 0, 0.5, 0.5]], "relaxed_in": "r²SCAN", "starting_structure": "a calculated one from the Alexandria database"}, "ground_state": {"method": "r²SCAN", "program": "our DFT code", "energy_above_hull_meV_per_atom": 0, "magnetic_order": "none"}, "notes_on_the_results": {"notes": ["Within 1.5 eV of the Fermi level the density of states, per eV and atom and averaged over about 0.1 eV, is highest (0.78) at +1.25 eV. Within 1.5 eV of the Fermi level it is lowest (0.33) at the lower end of that range."]}, "run_times": {"this_property": ["Our DFT code, r²SCAN single point with density of states, 2 runs (5 atoms, 9×9×9 k-mesh, 16×16×16 k-mesh for the density of states): 14 to 16 s each on 16 vCPUs (AMD EPYC).", "Of these, the runs added for the analysis of the shells (methods run: r²SCAN) used 3.7 vCPU-minutes.", "Of these, the runs added for the analysis of the Fermi level (methods run: r²SCAN) used 4.3 vCPU-minutes.", "A calculation may also rest on runs that weren't added for it."]}}